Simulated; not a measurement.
{"formula": "Ba2CeYO5", "space_group": "Cmc2_1", "property": "relaxed structure and formation energy", "method": {"name": "r²SCAN+U (U = 1 eV on Ce)", "program": "dft", "known_error": "On oxides and halides of Ce and uranium in our tests, it missed measured formation enthalpies by 0.04 eV per atom on average."}, "notes": ["A learned potential took the relaxation's first steps, and DFT finished it. No distortion of lower symmetry was looked for, except any that an order of spins or orbitals brings, so the crystal may be unstable against one.", "The hull is built from a list of measured and predicted phases of these elements, in the same method. Most of those were relaxed by a learned potential and then loosely by DFT, which in a few left the potential's cell as it was.", "The energies of the metals with a U, and of O₂, F₂ and Cl₂, each have a shift that is fitted to measured formation enthalpies.", "A label such as Ba1 counts that element's sites, in the structure's order.", "The formation energy is relative to bcc Ba, Ce's fitted energy, hcp Y (ferromagnetic in r²SCAN, unlike the real metal; the moments lower that metal by about 40 meV per Y atom) and O₂'s fitted energy.", "Our list of phases has no other structure of this formula, so none was compared.", "The electrons with a U may settle in several states, and this is the lowest that a search found in this cell. The moment on Ce is the spin alone, without the orbital moment, which opposes the spin and is usually larger.", "Its gap is called direct or indirect in the zone of the magnetic cell, which is twice as large as the crystal's primitive cell and folds its bands.", "In our tests on UO₂, CeO₂ and CeF₃, the gap in r²SCAN+U was about 1 to 3 eV too narrow (against the measured gaps in Chen and Kaltsoyannis, J. Phys. Chem. C 126, 11426, 2022; Lukens et al., Chemical Science, 2023; and Itoh et al., Journal of Luminescence, 2009).", "r²SCAN+U can choose the wrong magnetic order, or give one to a crystal that really has none."], "values": {"formation_energy_eV_per_atom": -3.342, "energy_above_hull_meV_per_atom": 96, "band_gap_eV": 0.83, "gap_is_direct": false, "least_direct_gap_eV": 0.9, "density_g_per_cm3": 6.05, "volume_Å3_per_atom": 17.8, "magnetic_order": "antiferromagnetic", "kind_of_order_is_decided_in_this_method": true, "net_moment_μB_per_formula_unit": 0.0, "dimensions_of_bonding": 3, "is_polar": true, "nearest_neighbours_Å": {"Y–O": 2.22, "Ce–O": 2.23, "Ba–O": 2.54}, "neighbours": {"Ba1": "8 O at 2.54 to 3.30 Å", "Ba2": "8 O at 2.73 to 3.17 Å", "Ce": "5 O (3 at 2.23, 1 at 2.36 and 1 at 2.63 Å) [distorted CeO₅ trigonal bipyramid]", "Y": "6 O at 2.22 to 2.37 Å [YO₆ octahedron, angles 76 to 102°]", "O1": "2 Ce at 2.23 Å, 1 Y at 2.32 Å and 2 Ba at 2.75 and 3.30 Å", "O2": "2 Y at 2.37 Å and 3 Ba (1 at 2.54 and 2 at 2.79 Å)", "O3": "2 Y at 2.36 Å (102° apart), 1 Ce at 2.63 Å and 3 Ba (1 at 2.91 and 2 at 3.08 Å)", "O4": "1 Y at 2.22 Å, 1 Ce at 2.36 Å and 4 Ba (2 at 2.93 and 2 at 3.17 Å)", "O5": "1 Ce at 2.23 Å and 4 Ba (2 at 2.70 and 2 at 2.73 Å)"}, "shortest_distances_of_other_pairs_Å": {"Ba–Y": 3.39, "Ce–Y": 3.56, "Ba–Ba": 3.68, "Ce–Ce": 3.68, "Y–Y": 3.68, "Ba–Ce": 3.77}, "lowest_mixture_of_other_formulas": [{"formula": "BaCe2O4", "space_group": "Pnma", "share_of_atoms": 0.389, "formation_energy_eV_per_atom": -3.552, "structure_is_from": "the Materials Project"}, {"formula": "BaY2O4", "space_group": "Pnma", "share_of_atoms": 0.389, "formation_energy_eV_per_atom": -3.67, "structure_is_from": "the Materials Project"}, {"formula": "BaO", "space_group": "Fm-3m", "share_of_atoms": 0.222, "formation_energy_eV_per_atom": -2.833, "structure_is_from": "the Materials Project"}], "energy_above_that_mixture_meV_per_atom": 96}, "structure": {"cell": {"a": 3.678, "b": 15.106, "c": 11.536}, "sites": [["Ba", "4a", 0, 0.1132, 0], ["Ba", "4a", 0, 0.1374, 0.4199], ["Ce", "4a", 0, 0.4744, 0.2312], ["Y", "4a", 0, 0.2252, 0.6906], ["O", "4a", 0, 0.0756, 0.6441], ["O", "4a", 0, 0.2746, 0.0604], ["O", "4a", 0, 0.3107, 0.3098], ["O", "4a", 0, 0.3719, 0.6963], ["O", "4a", 0, 0.4965, 0.9211]], "relaxed_in": "r²SCAN+U (U = 1 eV on Ce)", "before_relaxation": {"source": "a calculated one from the Alexandria database", "space_group": "Cmc2_1", "cell": {"a": 3.703, "b": 14.986, "c": 11.895}, "sites": [["Ba", "4a", 0, 0.1084, 0], ["Ba", "4a", 0, 0.1407, 0.4165], ["Ce", "4a", 0, 0.4744, 0.2313], ["Y", "4a", 0, 0.2253, 0.684], ["O", "4a", 0, 0.0717, 0.6416], ["O", "4a", 0, 0.2745, 0.0558], ["O", "4a", 0, 0.3101, 0.3003], ["O", "4a", 0, 0.3751, 0.6875], ["O", "4a", 0, 0.495, 0.912]]}}, "notes_on_the_results": {"notes": ["Through its 8 O, Ba1 shares faces with 3 Ba, edges with 3 Ba, 4 Ce and 3 Y, and corners with 4 Ba and 3 Y. Through its 8 O, Ba2 shares faces with 3 Ba and 1 Y, edges with 3 Ba, 2 Ce and 2 Y, and corners with 4 Ba, 3 Ce and 2 Y. Through its 5 O, Ce shares edges with 6 Ba and 2 Y, and corners with 3 Ba, 2 Ce (Ce–O–Ce 111°) and 1 Y. Through its 6 O, Y shares a face with 1 Ba, edges with 5 Ba, 2 Ce and 2 Y, and corners with 5 Ba and 1 Ce.", "Occupations of the f shells' natural orbitals, out of 1 for each spin, with U = 1 eV on Ce: Ce, majority 0.90, 0.04, 0.03 × 2, 0.02, 0.01 × 2 and minority 0.04, 0.03, 0.02 × 3, 0.01 × 2."]}, "run_times": {"relaxation_and_ground_state": ["The learned potential PET-MAD, first guess at the structure, which DFT may not use (18 atoms): 12 s on 4 vCPUs (AMD EPYC).", "r²SCAN+U single point, 5 runs: from 20 s (18 atoms, 81 k-points, light settings) to 78 s (18 atoms, 48 k-points, spin-polarised) on 4 vCPUs (AMD EPYC), summing to 3.6 min.", "r²SCAN+U single point, 17 runs (spin-polarised): from 30 s (36 atoms, 40 k-points, light settings) to 4.2 min (72 atoms, 36 k-points, light settings) on 16 vCPUs, summing to 23 min.", "r²SCAN+U search for the lowest filling of the orbitals, 2 runs (spin-polarised, light settings): 19 s (36 atoms, 4 k-points) and 26 s (18 atoms, 10 k-points) on 4 vCPUs (AMD EPYC).", "r²SCAN+U relaxation (18 atoms, 80 k-points, spin-polarised, 9 steps): 6.9 min on 16 vCPUs (Intel Xeon).", "r²SCAN+U single point with band energies, 3 runs (36 atoms, 72 k-points, spin-polarised): from 1.9 min (bands at 19 k-points) to 8.2 min (bands at 89 k-points) on 16 vCPUs, summing to 12 min.", "Together these used 12 vCPU-hours."]}}